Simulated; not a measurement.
{"formula": "Tl3YCl6", "space_group": "C2", "property": "effective masses", "method": {"name": "r²SCAN+rVV10 without spin–orbit coupling or phonons, as the bare bands' conductivity masses, averaged over each edge's carriers at 300 K", "program": "The DFT code and BoltzTraP2 26.3.1", "known_error": "Without spin–orbit coupling, masses in compounds of Tl, Pb, Bi, Po or At can be far off, and in our tests on two lead chalcogenides were about four times the measured ones or more."}, "notes": ["A carrier's mass is the harmonic mean over directions.", "The distance to the next band is the least at one k-point, among the states within 0.1 eV of the edge.", "Spin–orbit coupling on its heavy atoms can change the masses markedly.", "The remaining notes are on the crystal's structure and ground state.", "The gap of a halide in r²SCAN+rVV10 is typically 25 to 35% too narrow, by our tests.", "With spin–orbit coupling a gap in r²SCAN+rVV10 is usually too narrow, so it needn't be nearer the real one than the gap without."], "structure": {"cell": {"a": 8.075, "b": 12.682, "c": 7.19, "beta": 109.36}, "sites": [["Tl", "2a", 0, 0, 0], ["Tl", "2a", 0, 0.3069, 0], ["Tl", "2b", 0, 0.8402, 0.5], ["Y", "2a", 0, 0.6482, 0], ["Cl", "4c", 0.1829, 0.6514, 0.7558], ["Cl", "4c", 0.2087, 0.7981, 0.21], ["Cl", "4c", 0.2107, 0.5015, 0.2124]], "relaxed_in": "r²SCAN+rVV10", "starting_structure": "a calculated one, made by putting other elements into a structure from the Materials Project or the Crystallography Open Database and relaxing it with the learned potential PET-OMat"}, "values": {"electron_mass_mₑ": 0.84, "electron_masses_by_direction_mₑ": {"at 10° from [10−1]": 0.72, "along b": 0.89, "at 3° from [101]": 0.95}, "electron_density_of_states_mass_mₑ": 1.0, "effective_density_of_conduction_states_at_300_K_per_cm3": 2.7e+19, "conduction_bottom_at": "Γ", "distance_to_the_next_conduction_band_eV": 0.53, "hole_mass_mₑ": 2.7, "hole_masses_by_direction_mₑ": {"at 18° from a": 1.9, "along b": 2.4, "at 18° from the normal to the ab plane": 5.8}, "hole_density_of_states_mass_mₑ": 7.0, "effective_density_of_valence_states_at_300_K_per_cm3": 4.7e+20, "valence_top_at": "Γ", "distance_to_the_next_valence_band_eV": 0.11}, "ground_state": {"method": "r²SCAN+rVV10", "program": "dft", "energy_above_hull_meV_per_atom": 76, "magnetic_order": "none"}, "notes_on_the_results": {"notes": ["The remaining notes are on the crystal's structure and ground state.", "Another structure of this formula, one built by analogy with a form of K₃YCl₆, in space group P2_1/c, lies 61 meV per atom below the crystal."]}, "run_times": {"this_property": ["r²SCAN+rVV10 single point with band energies, 5 runs (10 atoms, 30 k-points): from 13 s (bands at 53 k-points) to 22 s (bands at 263 k-points) on 16 vCPUs, summing to 87 s.", "BoltzTraP2, band interpolation and Boltzmann transport (10 atoms, 5 bands, 571 irreducible k-points): 7 s on 4 vCPUs (AMD EPYC).", "Together these used 24 vCPU-minutes."]}}